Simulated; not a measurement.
{"formula": "FeAgGa", "space_group": "P4/nmm", "property": "electric field gradients and quadrupole couplings", "method": {"name": "r²SCAN", "program": "dft", "known_error": "In our tests on 74 crystals, none a known magnet or with a U, 83 quadrupole couplings lay typically 10% from the measured ones, but small ones can be far off, and in four salts with nearly degenerate d orbitals Fe's Mössbauer splittings were mostly 1.6 to 3 times too large."}, "notes": ["The gradients are for atoms at rest. Vzz is the tensor's principal value of largest size. A coupling is the size of eQVzz/h, for the isotope's tabulated quadrupole moment Q (Stone, IAEA, INDC(NDS)-0833, 2021).", "The gradients are those of the magnetic state, whose order, uneven filling of the orbitals or slight distortion can give a site a gradient or an asymmetry that the structure's symmetry forbids. Where it makes a site's atoms differ, the largest is given. An NQR line leaves out the hyperfine field of that order, which would split it.", "The remaining notes are on the crystal's structure and ground state.", "r²SCAN puts the magnetic metals Cr, Fe and Co too low in energy beside many of their compounds, so one that has been made can seem unstable, most of all where that element is among its competing phases.", "r²SCAN can give a metal moments that are too large, or that the real one lacks, and can choose the wrong order."], "caution": "Some of these results are doubtful; see the notes after them.", "structure": {"origin_choice": 2, "cell": {"a": 2.999, "c": 9.67}, "sites": [["Fe", "2c", 0.25, 0.25, 0.0659], ["Ag", "2c", 0.25, 0.25, 0.3956], ["Ga", "2c", 0.25, 0.25, 0.7918]], "relaxed_in": "r²SCAN", "starting_structure": "a calculated one from the Alexandria database"}, "values": {"sites": {"Fe": {"Vzz_1e21_V_per_m2": 2.32, "asymmetry": 0.0}, "Ag": {"Vzz_1e21_V_per_m2": -1.11, "asymmetry": 0.0}, "Ga": {"Vzz_1e21_V_per_m2": -0.95, "asymmetry": 0.0, "Vzz_axis": "along c (towards a neighbouring Fe)", "isotope": "69Ga", "quadrupole_coupling_size_MHz": 3.93, "highest_NQR_line_MHz": 1.97}}}, "ground_state": {"method": "r²SCAN", "program": "dft", "energy_above_hull_meV_per_atom": 38, "magnetic_order": "ferromagnetic"}, "notes_on_the_results": {"notes": ["By Löwdin's projections, Ga's p orbital along the axis of Vzz holds 0.98 electrons, and the two across it 0.84 each on average. These counts move charge from anions to cations, so they compare only between sites with like neighbours, and to about 0.03 electron. In our tests an imbalance of under 0.2 electron followed the gradient poorly.", "At Fe and Ag, a coarser mesh of k-points may change the gradient by up to a quarter, or by 0.04 × 10²¹ V/m² where it is small."]}, "run_times": {"this_property": ["r²SCAN single point with electric field gradients, 2 runs (6 atoms, spin-polarised): 22 s (2,250 k-points) and 71 s (4,332 k-points) on 16 vCPUs.", "r²SCAN single point (6 atoms, 1,152 k-points, spin-polarised): 45 s on 4 vCPUs (AMD EPYC).", "Together these used 28 vCPU-minutes."]}}